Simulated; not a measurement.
{"formula": "BaSrNiWO6", "space_group": "F-43m", "property": "altermagnetism and spin splitting", "method": {"name": "r²SCAN+U (U = 2.4 eV on Ni and 3 eV on W)", "program": "dft", "known_error": "Its classing of a given order agreed with a second analysis for all 137 antiferromagnets in our tests, so it is as sure as the calculated order and structure."}, "notes": ["In the calculated order, spins are opposed in half of the Ni–Ni pairs at 5.65 Å and in all at 8.00 Å. The real crystal's pattern can be another.", "The values leave out spin–orbit coupling.", "The remaining notes are on the crystal's structure and ground state.", "In our tests on oxides of divalent Mn or Ni, the gap in r²SCAN with a U was mostly too narrow, by up to 1.8 eV.", "r²SCAN+U can choose the wrong magnetic order, or give one to a crystal that really has none."], "structure": {"cell": {"a": 7.997}, "sites": [["Ba", "4a", 0, 0, 0], ["Sr", "4b", 0.5, 0.5, 0.5], ["Ni", "4c", 0.25, 0.25, 0.25], ["W", "4d", 0.75, 0.75, 0.75], ["O", "24g", 0.5098, 0.25, 0.25]], "relaxed_in": "r²SCAN+U (U = 2.4 eV on Ni and 3 eV on W)", "starting_structure": "a calculated one from the Materials Project"}, "values": {"is_altermagnet": false, "largest_spin_moment_within_a_sphere_μB": 1.72}, "ground_state": {"method": "r²SCAN+U", "program": "dft", "energy_above_hull_meV_per_atom": 11, "magnetic_order": "antiferromagnetic"}, "notes_on_the_results": {"notes": ["It isn't an altermagnet, since a translation takes one spin's atoms to the other's, which makes the two spins' bands the same at every k-point. None of the orders that were searched is one."]}}